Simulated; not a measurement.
{"formula": "YCrO4", "space_group": "I4_1/amd", "property": "the elastic constants, and the bulk, shear and Young's moduli", "method": {"name": "small strains, starting from the crystal as relaxed in r²SCAN", "program": "our DFT code", "run_in": "r²SCAN", "as_run": ["Our DFT code strained the relaxed crystal, in r²SCAN."], "in_general": "The cell is strained slightly along each independent direction, its atoms are relaxed, and the elastic constants are read from the stresses, in the ground state's own method and magnetic order. The moduli are Hill's means for a dense polycrystal at 0 K. They say how a perfect crystal gives at first, and nothing of when it yields or breaks. Our DFT code, VASP or ABINIT gives the forces and stresses, and our own scripts fit the constants to them. Outside our DFT code they also relax the atoms, and they correct VASP's stress for its cutoff.", "caveats": ["The ground state's runs didn't search the filling of the open d or f shell, so a state of lower energy, perhaps with a gap, may have been missed."]}, "notes": ["Our DFT code strained the relaxed crystal, in r²SCAN."], "caution": "Some of these results are doubtful; see the notes after them.", "values": {"bulk_modulus_in_GPa": null, "shear_modulus_in_GPa": null, "Young's_modulus_in_GPa": null}, "structure": {"origin_choice": 2, "cell": {"a": 7.115, "c": 6.242}, "sites": [["Y", "4a", 0, 0.75, 0.125], ["Cr", "4b", 0, 0.25, 0.375], ["O", "16h", 0, 0.0665, 0.2025]], "relaxed_in": "r²SCAN", "starting_structure": "a measured one from the Crystallography Open Database"}, "notes_on_the_results": {"notes": ["Stiffness: no reliable result. A strained cell lies 1.5 meV per atom lower than it would if its stress were linear in the strain, so the stresses give no reliable elastic constants. That can happen where a strain lets an open shell's orbitals or spins settle into another state, or where the crystal is near an instability.", "A linear fit to the stresses all the same gives, in GPa, C₁₁ = 222, C₁₂ = 71.4, C₁₃ = 91.2, C₃₃ = 320, C₄₄ = 49.0, C₆₆ = 27.4 (atoms relaxed under strains of about 2%, x along a and y in the plane of a and b). Hill's mean of those gives a bulk modulus of 139 GPa and a shear modulus of 54.2 GPa. These numbers may be far off, and don't count as results."]}, "run_times": {"this_calculation": ["Our DFT code, r²SCAN relaxation in a fixed cell for the elastic constants, 5 runs (12 atoms, 12×12×12 k-mesh, spin-polarised): from 45 s (2 steps) to 11 min (7 steps) on 16 vCPUs, summing to 29 min."]}}